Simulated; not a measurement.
{"formula": "Mg14ZnGa", "space_group": "P-6m2", "property": "Bader charges", "method": {"name": "r²SCAN, with Bader's analysis of the density", "program": "our DFT code", "known_error": "In our tests on over 100 crystals, our DFT code's and VASP's mean charges of an element differed by 0.01 e in the median, and by about 0.3 e at most, in perchlorates, where our DFT code's match a calculation with all the electrons."}, "notes": ["A Bader charge is not an oxidation state: in a salt it's usually smaller, and in an alloy it also counts how the atoms share the space.", "Our own script averages the atoms' charges, and gives any maximum of the density on a bond between two like atoms of a non-metal or metalloid to those atoms.", "Electrons between the atoms, as in an electride, count as an atom's unless the density has a maximum there."], "caution": "Some of these results are doubtful; see the notes after them.", "values": {"mean_charges_e": {"Mg": null, "Zn": -2.92, "Ga": -2.75}, "mean_basin_volumes_Å3": {"Mg": 12.2, "Zn": 46.5, "Ga": 45.9}, "electrons_outside_the_atoms_per_formula_unit": null}, "structure": {"cell": {"a": 6.25, "c": 10.077}, "sites": [["Mg", "2g", 0, 0, 0.2501], ["Mg", "3j", 0.8339, 0.1661, 0], ["Mg", "3k", 0.8337, 0.1663, 0.5], ["Mg", "6n", 0.4971, 0.5029, 0.2488], ["Zn", "1c", "1/3", "2/3", 0], ["Ga", "1d", "1/3", "2/3", 0.5]], "relaxed_in": "r²SCAN", "starting_structure": "a calculated one from the Materials Project"}, "ground_state": {"method": "r²SCAN", "program": "our DFT code", "energy_above_hull_meV_per_atom": 36, "magnetic_order": "none"}, "notes_on_the_results": {"notes": ["The density has maxima away from the nuclei, whose 8.10 electrons per formula unit belong to no atom.", "Some are so faint that a small change of the density could remove them. Mg has +0.98 e with them and about +0.55 without, so its charge is not settled.", "The basins leave out 23% of the cell, where the density is under 0.001 electrons per bohr³ or belongs to no atom."]}, "run_times": {"this_property": ["Our DFT code, r²SCAN single point with Bader charges (16 atoms, 847 k-points): 32 s on 16 vCPUs (Intel Xeon)."]}}